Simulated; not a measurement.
{"formula": "Ba2SnO4", "space_group": "I4/mmm", "property": "point defect", "of": {"defect": "K on Ba's site"}, "method": {"name": "DD-RSH-CAM supercell at one k-point, with the atoms held where r²SCAN left them after a search in PBEsol, and corrected for its size", "program": "VASP 6.6.1, with our DFT code for the band gap and the permittivities, and pydefect 0.10.1 for the correction", "known_error": "Four deep acceptors' levels were 0.4 to 1.2 eV deeper than measured."}, "notes": ["Charges from +1 to −1 were calculated, in a supercell of 63 atoms whose images lie 11.1 Å apart. There, at one k-point, VASP relaxed eight defect structures with PBEsol, and then, with r²SCAN, the best at each charge that the defect held. A relaxation stops, often at its first step in the second functional, once it is predicted to gain under 4 meV more in the first or 8 meV in the second, and that gain is counted. One that runs out of steps may have up to 50 meV left. The size correction (after Kumagai and Oba) uses a static permittivity of 12.9 to 19.6 by axis.", "VASP then ran DD-RSH-CAM on three of the defect's structures and on the perfect cell, with the atoms held. Those are the states that were stable in r²SCAN or might become so, and the hybrid hasn't tested any other charge. The valence-band top is the perfect cell's highest level, moved by r²SCAN's step from its k-point to the true top, and the gap of 5.7 eV is DD-RSH-CAM's by our DFT code. These values leave out spin–orbit coupling, which hardly changes the ground state's gap. DD-RSH-CAM's share of exact exchange falls from 100% at short range to 25% at long range, which is the inverse of the crystal's electronic permittivity, and is half way between at 0.3 Å.", "This K has no valence electron left to give once the defect's charge is −1, so at +1 the further holes are on the host's atoms, some of which may have formed a new bond. Only the nearest neighbours are listed, so longer bonds may be left out.", "The remaining notes are on the crystal's structure and ground state.", "The gap in r²SCAN is typically 20 to 30% too narrow, by our tests."], "caution": "Some of these results are doubtful; see the notes after them.", "structure": {"cell": {"a": 4.159, "c": 13.311}, "sites": [["Ba", "4e", 0, 0, 0.3538], ["Sn", "2a", 0, 0, 0], ["O", "4c", 0, 0.5, 0], ["O", "4e", 0, 0, 0.1552]], "relaxed_in": "r²SCAN", "starting_structure": "a measured one from the Crystallography Open Database"}, "values": {"host_band_gap_eV": 5.73, "stable_charges": [1, 0, -1], "further_charges_may_be_stable": true, "transition_levels": [{"charges": "+1/0", "above_valence_band_eV": 1.22, "below_conduction_band_eV": 4.51}, {"charges": "0/-1", "above_valence_band_eV": 1.83, "below_conduction_band_eV": 3.9}]}, "ground_state": {"method": "r²SCAN", "program": "our DFT code", "energy_above_hull_meV_per_atom": 0, "magnetic_order": "none"}, "notes_on_the_results": {"notes": ["As the Fermi level rises through the gap, the defect's charge goes from +1 to 0, then −1. (+1/0) lies 1.22 eV above the valence-band top and 4.51 eV below the conduction-band bottom. (0/−1) lies 1.83 eV above the valence-band top and 3.90 eV below the conduction-band bottom.", "Counting from the valence-band top, the study from r²SCAN's energies, in HSE06's gap of 4.4 eV, has (0/−1) at 0.88 eV. That puts (0/−1) 3.49 eV below HSE06's conduction-band bottom.", "At a charge of −1, it has 9 O at 2.69 to 3.06 Å, where Ba had 9 O at 2.64 to 2.94 Å. At a charge of 0, with one unpaired electron and 86% of the atoms' spin on one O, it has 9 O at 2.75 to 3.04 Å, where Ba had 9 O at 2.64 to 2.94 Å. At a charge of +1, it has 9 O at 2.85 to 3.11 Å and 2 Sn at 3.47 Å, where Ba had 9 O at 2.64 to 2.94 Å and 2 Sn at 3.53 Å, and one O atom has moved 1.0 Å off its site.", "At a charge of +1, DD-RSH-CAM leaves a force of 1.3 eV/Å, net of any in the perfect cell, on an atom, so that state might gain up to some tenths of an eV by relaxing. The study in r²SCAN traps a hole 0.88 eV from the valence-band top, at a charge of 0. Methods can differ by half an eV or more on such a carrier, even on one structure.", "No starting structure put a second hole into the first one's distortion, so a state with two may lie lower than any here, which would deepen its level or add one.", "In the study in r²SCAN, the last hole at a charge of +1 is bound hardly more deeply, if at all, than one that traps itself in the perfect crystal, which gains 0.44 eV with its self-interaction avoided. So it may belong or pass to the host, and that charge may not be stable. In our tests on nine oxides of Zn, Cd or main-group metals, DD-RSH-CAM's gap was always wider than the measured one, by 0.7 eV on average. So this gap may be too wide, and levels may lie nearer one edge or both than is given."]}, "run_times": {"this_property": ["Our DFT code, r²SCAN DFPT permittivity and Born charges with their ground state (7 atoms, 72 k-points, 72-point k-mesh for the field's response in a reduced basis): 2.1 min on 4 vCPUs (AMD EPYC).", "Our DFT code, RPA@r²SCAN dielectric matrix at one q-point with its ground state (7 atoms, 9 k-points, 1,033 empty bands, 150 eV screening cutoff): 13 s on 16 vCPUs (AMD EPYC).", "Our DFT code, DD-RSH-CAM single point (7 atoms, 75 k-points): 18 s on 16 vCPUs (AMD EPYC).", "Our DFT code, DD-RSH-CAM's screened stand-in single point with band energies (7 atoms, 75 k-points, bands at 4 k-points): 46 s on 16 vCPUs (AMD EPYC).", "Our DFT code, r²SCAN single point (7 atoms, 72 k-points): 4 s on 4 vCPUs (Intel Xeon).", "Our DFT code, HSE06 single point with band energies (7 atoms, 75 k-points, bands at 4 k-points): 42 s on 16 vCPUs (Intel Xeon).", "Our DFT code, r²SCAN single point with band energies (7 atoms, 147 k-points, bands at 4 k-points): 4 s on 4 vCPUs (Intel Xeon).", "Our DFT code, r²SCAN DFPT Γ-point phonons, permittivity and Born charges with their ground state (7 atoms, 72 k-points, 72-point k-mesh for the field's response in a reduced basis): 4.4 min on 4 vCPUs (Intel Xeon).", "pydefect, finite-size charge corrections, 17 runs: 2 to 3 s each on 4 vCPUs, summing to 38 s.", "Its runs, timed or not, include those on the perfect crystal, and the semilocal search for the defect's structures."]}}